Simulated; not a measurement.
{"material": "Zn0.67Mg0.33O with Zr on 4.17% of the cation sites and compensating vacancies on 4.17% of the cation sites, stress-free", "series": ["Zn0.67Mg0.33O with 2 X on cation sites and 2 cation vacancies, in a cell of 48 formula units, stress-free: the element X changes", "Zn0.67Mg0.33O with n Zr on cation sites and n cation vacancies, in a cell of 48 formula units, stress-free: the number n changes"], "method": "Plane-wave PAW DFT in our DFT code, with static nuclei, in a neutral periodic cell of 48 formula units, Zn28Mg16Zr2O48. Structures were searched with the learned potential PET-MAD, which also proposed the steps, and relaxed on r²SCAN+rVV10's forces at the k-point (¼, ¼, ¼). Values in r²SCAN, PBEsol and LDA are each relaxed again in that functional, on its own lattice, and HSE06's are single points on the r²SCAN+rVV10 structures. Energies, gaps and charges are taken on four k-points that include Γ, after a search for lower electronic states, which also tries spin in the main method, and in the others if the gap is narrow. A gap is between the last filled and the first empty level there, a defect's included. The smooth cutoff is centred at 570 eV, or 510 eV in HSE06. The cell's size and c/a are free, and it keeps its hexagonal or cubic shape. The cations are in one fixed quasi-random arrangement. Coordinations are Hoppe's effective ones, with their weighted bond lengths. PET-MAD tried each compensating vacancy or guest anion on each site in turn, separately in each stress-free phase. The layered structure is the wurtzite's own cell, relaxed with each column's mean buckling held at zero, so it needn't be a minimum. Rock salt and zinc blende have a quasi-random arrangement of their own. Two cells' levels are lined up by the mean electrostatic potential at their O atoms. There is no vibrational, surface or interface energy.", "known_errors": ["The checks against measurements give mean differences, for r²SCAN+rVV10 unless another method is named. Our marks were set beforehand. A value's is in brackets, and changes between compositions or stresses have to be within 50% of their size, with 80% going the right way.", "The lattice constant a, against AlScN and GaScN films: 0.8% off on 13 values (mark 1%); the changes are 31% off; 9 of 9 go the right way. This met our marks.", "The ratio c/a, against AlScN, AlBN, GaScN and ZnMgO films: 0.9% off on 20 values (mark 1.5%); the changes are 33% off; 12 of 12 go the right way. This met our marks.", "The HSE06 gap, against AlScN, AlBN, AlYN and ZnMgO films: 12% off on 13 values (mark 10%); the changes are 39% off; 7 of 8 go the right way. This missed our marks.", "The dopant's share past which rock salt is lower than wurtzite, against where it first appears in films: 33% off on 4 values (mark 25%). This missed our marks. It's 49% against 35 to 40% in AlScN, 37% against 58% in ZnMgO, and 19% against 30% in AlCrN.", "Other dopants weren't checked, nor the effects of vacancies or strain.", "VASP's r²SCAN+rVV10 differs by 1% on 7 energies (of 339 meV per formula unit on average).", "In undoped crystals, on 33 energies (of 350 meV per formula unit on average), the differences from the RPA are 3% for r²SCAN+rVV10, 5% for r²SCAN, 9% for PBEsol, 6% for LDA and 4% for HSE06.", "A doped cell's stress-free phases are searched twice, the second time harder. So a lower form may remain.", "Another quasi-random arrangement of the dopants changed 36 energies between phases by 5% on average, and 27 meV per formula unit at most."], "energy_over_the_wurtzite_phase_meV_per_formula_unit": {"layered hexagonal (held flat)": {"r²SCAN+rVV10": 13.3, "r²SCAN": 21.6, "PBEsol": 23.3, "LDA": 19.2, "HSE06": 30.0, "methods_agree_on_the_sign": "yes"}, "rock salt": {"r²SCAN+rVV10": -35.2, "r²SCAN": 9.8, "PBEsol": 15.3, "LDA": -9.8, "HSE06": 55.5, "methods_agree_on_the_sign": "no"}, "zinc blende": {"r²SCAN+rVV10": 35.5, "r²SCAN": 35.8, "PBEsol": 33.5, "LDA": 32.5, "HSE06": 40.8, "methods_agree_on_the_sign": "yes"}}, "lowest_of_these": {"r²SCAN+rVV10": "rock salt", "r²SCAN": "wurtzite", "PBEsol": "wurtzite", "LDA": "rock salt", "HSE06": "wurtzite"}, "changes": {"from": "ZnO with Mg on 33.3% of the cation sites, stress-free", "the layered hexagonal (held flat) phase's energy over the wurtzite phase's, in meV per formula unit": {"r²SCAN+rVV10": -28.9, "r²SCAN": -32.1, "PBEsol": -32.0, "LDA": -30.7, "HSE06": -37.4, "methods_agree_on_the_sign": "yes"}, "the rock salt phase's energy over the wurtzite phase's, in meV per formula unit": {"r²SCAN+rVV10": -50.7, "r²SCAN": -55.2, "PBEsol": -57.6, "LDA": -60.6, "HSE06": -61.1, "methods_agree_on_the_sign": "yes"}, "the zinc blende phase's energy over the wurtzite phase's, in meV per formula unit": {"r²SCAN+rVV10": 7.1, "r²SCAN": 7.0, "PBEsol": 8.9, "LDA": 8.7, "HSE06": 7.2, "methods_agree_on_the_sign": "yes"}, "the wurtzite phase's gap, in eV": {"r²SCAN+rVV10": 0.08, "r²SCAN": 0.05, "PBEsol": 0.06, "LDA": 0.09, "HSE06": -0.03, "methods_agree_on_the_sign": "too close to tell"}, "the wurtzite phase's last filled and first empty levels, in eV": {"HSE06": [0.19, 0.16]}}, "phases": {"wurtzite": {"search": "PET-MAD relaxed 171 starts, of which 167 kept this phase, and r²SCAN+rVV10 refined 4.", "r²SCAN+rVV10": {"a_A": 3.292, "c_A": 4.992, "c_over_a": 1.516, "mean_u": 0.4096, "least_and_most_buckling_of_a_column_A": [-0.07, 0.53], "volume_per_cation_site_A3": 23.42, "by_element": {"Zn": {"coordination": 4.0, "bond_A": 1.97, "bader_charge_e": 1.28}, "Mg": {"coordination": 4.0, "bond_A": 1.972, "bader_charge_e": 1.74}, "Zr": {"coordination": 4.6, "bond_A": 2.037, "bader_charge_e": 2.57}, "O": {"coordination": 3.8, "bond_A": 1.974, "bader_charge_e": -1.43}}}, "r²SCAN": {"a_A": 3.296, "c_A": 5.029}, "PBEsol": {"a_A": 3.294, "c_A": 5.031}, "LDA": {"a_A": 3.255, "c_A": 4.964}, "gap_eV": {"r²SCAN+rVV10": 2.11, "r²SCAN": 2.12, "PBEsol": 1.54, "LDA": 1.68, "HSE06": 3.31}, "lowest_sites_found": [{"what": "cation vacancy", "bonded_sites": ["O", "O", "O", "O"], "nearest_dopant_A": 3.1, "nearest_vacancy_A": 3.1}, {"what": "cation vacancy", "bonded_sites": ["O", "O", "O", "O"], "nearest_dopant_A": 3.3, "nearest_vacancy_A": 3.1}]}, "layered hexagonal (held flat)": {"r²SCAN+rVV10": {"a_A": 3.449, "c_A": 4.371, "c_over_a": 1.267, "mean_u": 0.5, "least_and_most_buckling_of_a_column_A": [0.0, 0.0], "volume_per_cation_site_A3": 22.51, "by_element": {"Zn": {"coordination": 4.5, "bond_A": 2.03, "bader_charge_e": 1.3}, "Mg": {"coordination": 4.6, "bond_A": 2.022, "bader_charge_e": 1.74}, "Zr": {"coordination": 4.7, "bond_A": 2.026, "bader_charge_e": 2.57}, "O": {"coordination": 4.4, "bond_A": 2.028, "bader_charge_e": -1.45}}}, "r²SCAN": {"a_A": 3.457, "c_A": 4.387}, "PBEsol": {"a_A": 3.454, "c_A": 4.397}, "LDA": {"a_A": 3.415, "c_A": 4.335}, "gap_eV": {"r²SCAN+rVV10": 2.05, "r²SCAN": 2.1, "PBEsol": 1.53, "LDA": 1.63, "HSE06": 3.29}, "last_filled_and_first_empty_levels'_shifts_from_the_wurtzite_phase_eV": {"HSE06": [0.08, 0.07]}}, "rock salt": {"search": "PET-MAD relaxed 171 starts, of which 171 kept this phase, and r²SCAN+rVV10 refined 18.", "r²SCAN+rVV10": {"a_A": 4.255, "volume_per_cation_site_A3": 19.26, "by_element": {"Zn": {"coordination": 5.8, "bond_A": 2.113, "bader_charge_e": 1.32}, "Mg": {"coordination": 5.9, "bond_A": 2.105, "bader_charge_e": 1.75}, "Zr": {"coordination": 5.8, "bond_A": 2.101, "bader_charge_e": 2.62}, "O": {"coordination": 5.6, "bond_A": 2.112, "bader_charge_e": -1.46}}}, "r²SCAN": {"a_A": 4.267}, "PBEsol": {"a_A": 4.267}, "LDA": {"a_A": 4.215}, "gap_eV": {"r²SCAN+rVV10": 2.5, "r²SCAN": 2.49, "PBEsol": 1.8, "LDA": 2.02, "HSE06": 3.68}, "last_filled_and_first_empty_levels'_shifts_from_the_wurtzite_phase_eV": {"HSE06": [0.26, 0.63]}, "lowest_sites_found": [{"what": "cation vacancy", "bonded_sites": ["O", "O", "O", "O", "O", "O"], "nearest_dopant_A": 3.0, "nearest_vacancy_A": 3.0}, {"what": "cation vacancy", "bonded_sites": ["O", "O", "O", "O", "O", "O"], "nearest_dopant_A": 3.0, "nearest_vacancy_A": 3.0}]}, "zinc blende": {"search": "PET-MAD relaxed 171 starts, of which 171 kept this phase, and r²SCAN+rVV10 refined 13.", "r²SCAN+rVV10": {"a_A": 4.543, "volume_per_cation_site_A3": 23.43, "by_element": {"Zn": {"coordination": 3.9, "bond_A": 1.968, "bader_charge_e": 1.26}, "Mg": {"coordination": 4.0, "bond_A": 1.956, "bader_charge_e": 1.73}, "Zr": {"coordination": 4.3, "bond_A": 2.029, "bader_charge_e": 2.59}, "O": {"coordination": 3.8, "bond_A": 1.967, "bader_charge_e": -1.42}}}, "r²SCAN": {"a_A": 4.556}, "PBEsol": {"a_A": 4.554}, "LDA": {"a_A": 4.499}, "gap_eV": {"r²SCAN+rVV10": 1.7, "r²SCAN": 1.72, "PBEsol": 1.17, "LDA": 1.28, "HSE06": 2.89}, "last_filled_and_first_empty_levels'_shifts_from_the_wurtzite_phase_eV": {"HSE06": [0.27, -0.15]}, "lowest_sites_found": [{"what": "cation vacancy", "bonded_sites": ["O", "O", "O", "O"], "nearest_dopant_A": 3.2, "nearest_vacancy_A": 3.2}, {"what": "cation vacancy", "bonded_sites": ["O", "O", "O", "O"], "nearest_dopant_A": 3.2, "nearest_vacancy_A": 3.2}]}}, "r²SCAN+rVV10_structure_of_the_wurtzite_phase": {"cell_A": [[9.875, 0.0, 0.0], [0.0, 11.403, 0.0], [0.0, 0.0, 9.984]], "fractional_positions": {"Zn": "0.9996 0.9988 0.0041; 0.1730 0.2454 0.0018; 0.0020 0.1639 0.2493; 0.0008 0.9952 0.4986; 0.1646 0.2539 0.5023; 0.0080 0.1630 0.7591; 0.1812 0.4145 0.7553; 0.1691 0.9173 0.2571; 0.1691 0.9236 0.7478; 0.3344 0.1676 0.2602; 0.5017 0.4179 0.2530; 0.4994 0.2515 0.5046; 0.3376 0.5033 0.0084; 0.4929 0.7505 0.0034; 0.5012 0.9184 0.2516; 0.4970 0.7503 0.5009; 0.4980 0.9162 0.7550; 0.8322 0.2534 0.0075; 0.6655 0.1672 0.2520; 0.6633 0.9964 0.5068; 0.8328 0.2334 0.4970; 0.6651 0.1664 0.7584; 0.6695 0.4966 0.0088; 0.8285 0.9194 0.2570; 0.6542 0.5088 0.4947; 0.8358 0.7468 0.5191; 0.6607 0.6747 0.7584; 0.8359 0.9190 0.7492", "Mg": "0.1683 0.4110 0.2496; 0.0003 0.4970 0.9664; 0.1586 0.7486 0.9388; 0.1536 0.7458 0.5233; 0.3311 0.9998 0.0042; 0.4991 0.2514 0.0044; 0.3330 0.9974 0.5023; 0.3374 0.1678 0.7495; 0.4999 0.4197 0.7566; 0.3356 0.6708 0.2591; 0.3250 0.4974 0.4984; 0.3369 0.6637 0.7453; 0.6675 0.0008 0.9999; 0.8398 0.4150 0.2822; 0.8313 0.7520 0.9749; 0.6634 0.6696 0.2470", "Zr": "0.0010 0.6693 0.2209; 0.8449 0.4230 0.7057", "O": "0.9992 0.9959 0.2038; 0.1685 0.2445 0.1991; 0.0017 0.1623 0.4487; 0.1737 0.4088 0.4409; 0.0002 0.0026 0.6971; 0.1688 0.2488 0.7033; 0.9985 0.1685 0.9561; 0.1754 0.4132 0.9598; 0.9967 0.4927 0.1947; 0.1756 0.7531 0.1941; 0.9937 0.6915 0.4209; 0.1681 0.9117 0.4556; 0.0107 0.4973 0.7513; 0.1751 0.7560 0.7214; 0.9982 0.6659 0.0004; 0.1654 0.9211 0.9489; 0.3334 0.0017 0.2025; 0.4994 0.2517 0.2011; 0.3349 0.1642 0.4580; 0.4973 0.4173 0.4520; 0.3376 0.0037 0.6985; 0.5044 0.2548 0.7049; 0.3387 0.1644 0.9465; 0.5023 0.4172 0.9530; 0.3346 0.5044 0.2074; 0.4981 0.7515 0.2023; 0.3254 0.6679 0.4577; 0.4989 0.9161 0.4494; 0.3391 0.4988 0.6954; 0.4983 0.7522 0.6984; 0.3336 0.6643 0.9436; 0.4993 0.9174 0.9536; 0.6661 0.0023 0.1971; 0.8344 0.2542 0.2082; 0.6621 0.1630 0.4510; 0.8218 0.4098 0.4862; 0.6648 0.0027 0.7053; 0.8383 0.2443 0.7017; 0.6667 0.1687 0.9556; 0.8245 0.4126 0.9257; 0.6772 0.4988 0.2100; 0.8242 0.7559 0.1866; 0.6671 0.6711 0.4450; 0.8295 0.9158 0.4538; 0.6628 0.5076 0.7007; 0.8250 0.7532 0.7134; 0.6618 0.6637 0.9580; 0.8331 0.9209 0.9486"}}, "run_times": ["one phase's search with PET-MAD, and its r²SCAN+rVV10 relaxations in our DFT code, 6 runs (94 atoms): 285 to 1,018 s each on 8 vCPUs (AMD EPYC, AMD EPYC 9755).", "one route's r²SCAN+rVV10 relaxations and elastic bands in our DFT code, with starts and steps from PET-MAD (94 atoms): 977 s on 8 vCPUs (Intel Xeon 6975P-C).", "r²SCAN+rVV10 single points in our DFT code, with a search for lower electronic states and Bader charges (94 atoms): 886 s on 8 vCPUs (AMD EPYC 9755).", "the phases, bands and saddle relaxed again in r²SCAN, in our DFT code, with steps from PET-MAD (94 atoms): 632 s on 8 vCPUs (AMD EPYC 9755).", "r²SCAN single points in our DFT code, with a search for lower electronic states (94 atoms): 449 s on 8 vCPUs (AMD EPYC 9755).", "the phases, bands and saddle relaxed again in PBEsol, in our DFT code, with steps from PET-MAD (94 atoms): 565 s on 8 vCPUs (AMD EPYC 9755).", "PBEsol single points in our DFT code, with a search for lower electronic states (94 atoms): 119 s on 8 vCPUs (AMD EPYC 9755).", "the phases, bands and saddle relaxed again in LDA, in our DFT code, with steps from PET-MAD (94 atoms): 587 s on 8 vCPUs (AMD EPYC 9755).", "LDA single points in our DFT code, with a search for lower electronic states (94 atoms): 142 s on 8 vCPUs (AMD EPYC 9755).", "HSE06 single points in our DFT code, with a search for lower electronic states (94 atoms): 41 s on one H100."]}